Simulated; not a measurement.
{"formula": "TiTe3", "space_group": "P2_1/m", "property": "Bader charges", "method": {"name": "r²SCAN+rVV10, with Bader's analysis of the density", "program": "our DFT code", "known_error": "In our tests on over 100 crystals, our DFT code's and VASP's mean charges of an element differed by 0.01 e in the median, and by about 0.3 e at most, in perchlorates, where our DFT code's match a calculation with all the electrons."}, "notes": ["Sites are numbered by element in the order of the structure's list, and are given only where an element's atoms differ by 0.05 e or more.", "A Bader charge is not an oxidation state: in a salt it's usually smaller, and in an alloy it also counts how the atoms share the space.", "Our own script averages the atoms' charges, and gives any maximum of the density on a bond between two like atoms of a non-metal or metalloid to those atoms.", "Electrons between the atoms, as in an electride, count as an atom's unless the density has a maximum there.", "The values leave out spin–orbit coupling."], "values": {"mean_charges_e": {"Ti": 1.46, "Te": -0.49}, "charges_of_unlike_sites_e": {"Te1": -0.39, "Te2": -0.38, "Te3": -0.68}, "mean_basin_volumes_Å3": {"Ti": 11.2, "Te": 32.6}}, "structure": {"cell": {"a": 5.885, "b": 3.749, "c": 9.993, "beta": 98.53}, "sites": [["Ti", "2e", 0.2145, 0.25, 0.3325], ["Te", "2e", 0.0676, 0.25, 0.8238], ["Te", "2e", 0.5949, 0.25, 0.8334], ["Te", "2e", 0.7338, 0.25, 0.4524]], "relaxed_in": "r²SCAN+rVV10", "starting_structure": "a calculated one from the Alexandria database"}, "ground_state": {"method": "r²SCAN+rVV10", "program": "our DFT code", "energy_above_hull_meV_per_atom": 40, "magnetic_order": "none"}, "run_times": {"this_property": ["Our DFT code, r²SCAN+rVV10 single point with Bader charges (8 atoms, 392 k-points): 16 s on 16 vCPUs (AMD EPYC)."]}}